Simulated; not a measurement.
{"formula": "CuAu2InTe4", "space_group": "I-42m", "property": "optical response and colour of a metal", "method": {"name": "r²SCAN+rVV10", "program": "dft", "known_error": "In our tests on 21 metals, its reflectance near 633 nm missed the measured one by 4 percentage points in the median, but by 19 to 28 in copper, TiN and AuAl₂, and in an earlier test by 38 in VN."}, "notes": ["The spectrum is that of independent particles, without local fields or spin–orbit coupling. The free electrons' damping isn't calculated, but taken as 0.1 eV. The transitions between bands are smeared by 0.1 eV, and their lifetimes, which would smooth peaks and dips, are left out.", "A reflectance is a flat surface's at normal incidence, and the colour is that of its mirror reflection in daylight. They and ε are means over polarisations. The film is free-standing and has that mean ε, and the sunlight is AM1.5G. The sphere is far smaller than the wavelength, and a value for a range is a mean over photon energy. The dip is the lowest clear local minimum from 390 to 750 nm, and its place is only rough.", "r²SCAN+rVV10 puts the filled d bands of Au too high, so any transitions from them begin too low, in a true metal by some tenths of an eV.", "The lowest plasmon is taken as the first energy at which ε₁ rises through zero with an ε₂ under 2, or under 5 if that zero is sharp. The strongest peak of energy loss can lie far higher."], "values": {"unscreened_plasma_energy_of_free_electrons_eV": 3.57, "least_unscreened_plasma_energy_over_polarisations_eV": 3.39, "polarisation_of_plasmon_and_onset": "none, as they are those of the mean ε", "lowest_plasmon_eV": 1.71, "interband_onset_eV": null, "width_of_clear_window_above_plasmon_eV": 0.0, "reflectance_percent": {"450 nm": 24, "550 nm": 23, "633 nm": 17, "650 nm": 15}, "permittivity_at_633_nm": {"ε1": 3.7, "ε2": 3.1}, "dip_in_reflectance": {"wavelength_nm": 660, "reflectance_percent": 15}, "interband_ε2": {"0.5 eV": 23, "0.75 eV": 16, "1 eV": 15, "1.25 eV": 7.5, "1.5 eV": 3.7, "2 eV": 3.2, "3 eV": 4.9, "5 eV": 9.7}, "colour_CIELAB": {"L*": 54, "a*": -5, "b*": -4, "C*": 6}, "sunlight_absorbed_by_an_opaque_piece_percent": 58, "daylight_through_a_10_nm_film_percent": 63, "width_of_hyperbolic_range_eV": 0.0, "absorption_of_a_small_sphere_in_water_um2_per_um3": {"400 to 700 nm": 13, "700 to 1350 nm": 20}, "mean_interband_ε2_from_800_to_2500_nm": 12}, "structure": {"cell": {"a": 6.075, "c": 12.792}, "sites": [["Cu", "2a", 0, 0, 0], ["Au", "4d", 0, 0.5, 0.25], ["In", "2b", 0, 0, 0.5], ["Te", "8i", 0.23, 0.23, 0.1236]], "relaxed_in": "r²SCAN+rVV10", "starting_structure": "a calculated one from the Alexandria database"}, "ground_state": {"method": "r²SCAN+rVV10", "program": "dft", "energy_above_hull_meV_per_atom": 83, "magnetic_order": "none"}, "notes_on_the_results": {"notes": ["The free electrons' plasma energy is 3.57 eV (3.7 across c and 3.4 along c). With the transitions between bands, the lowest plasmon lies at 1.71 eV, where the mean ε₁ rises through zero and ε₂, with the free electrons' part, is 2.5. With such a loss a zero counts only if its width is under a fifth of its energy, and this one's width is 0.30 eV. By axis, the lowest plasmons are: 1.79 eV across c and 1.58 eV along c.", "Up to 8 eV, the mean ε₂ of the transitions between bands has a local peak of 10 at 4.9 eV. It is already over 1 at 0.3 eV, the lowest energy that is looked at, so no onset is given. It is over 1 at the plasmon, so no clear window, in which it would stay under 1, opens there.", "At 633 nm, by axis, ε is 2.6 + 2.4i across c and 5.9 + 4.5i along c. Depending on the polarisation, it reflects 13% across c and 24% along c, a contrast of 11 points.", "Between 0.5 and 5 eV, a small sphere of it in water absorbs with its most prominent peak at 1.60 eV, where its cross-section for each volume is 39 μm² per μm³ and ε is −3.0 + 3.5i for the polarisation that absorbs most. The sphere's plasmon needs ε₁ near −3.5 and a small ε₂.", "From 1.58 eV to 1.78 eV, ε₁ is negative for one polarisation and positive for another. But to count as hyperbolic it has to be larger in size than ε₂ in both, and no such range is 0.05 eV wide. Within that stretch it comes nearest at 1.67 eV, where ε is −1.9 + 3.0i across c and 1.6 + 2.3i along c."]}, "run_times": {"this_property": ["r²SCAN+rVV10 single point with independent-particle optics (8 atoms, 245 k-points, 133 bands, k·p interpolation between the k-points): 97 s on 4 vCPUs (AMD EPYC)."]}}